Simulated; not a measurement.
{"formula": "GdRh3C", "space_group": "Pm-3m", "property": "Raman spectrum", "method": {"name": "harmonic modes at Γ, from force constants by displacements in r²SCAN", "program": "The DFT code, with our own scripts for the modes and their symmetries", "known_error": "In our tests on 8 metals, half of 23 measured Raman lines were met within 2.1%, but three were 13 to 15% off."}, "notes": ["Scattering by magnons is left out.", "The k-points can move a metal's low modes far: in our tests a denser mesh raised one by half in one metal, and made a large imaginary one real in another.", "The remaining notes are on the crystal's structure and ground state.", "r²SCAN can choose the wrong magnetic order in a metal."], "caution": "The crystal's structure or ground state is in some doubt; see the notes after the results.", "structure": {"cell": {"a": 4.166}, "sites": [["Gd", "1a", 0, 0, 0], ["Rh", "3c", 0, 0.5, 0.5], ["C", "1b", 0.5, 0.5, 0.5]], "relaxed_in": "r²SCAN", "starting_structure": "a calculated one from the Materials Project"}, "values": {"lines_allowed_by_symmetry": 0, "strongest_line_cm-1": null, "strongest_line_percent_of_area": null, "strongest_line_efficiency_1e-9_per_cm_per_sr": 0, "total_efficiency_1e-9_per_cm_per_sr": 0, "lines": [], "optical_modes_by_where_symmetry_allows_them": {"infrared": "3T1u", "neither Raman nor infrared": "T2u"}}, "ground_state": {"method": "r²SCAN", "program": "dft", "energy_above_hull_meV_per_atom": 7, "magnetic_order": "antiferromagnetic", "kind_of_order_is_decided_in_this_method": false}, "notes_on_the_results": {"notes": ["There is no first-order Raman line. Weaker scattering by pairs of phonons isn't calculated.", "A separate calculation of its harmonic spectrum, by frozen waves, found no imaginary mode at its own wavevectors.", "The remaining notes are on the crystal's structure and ground state.", "The magnetic order is undecided, since the lowest states are too close to rank with confidence."]}, "run_times": {"this_property": ["r²SCAN finite-difference Γ-point phonons with their ground state, with its SCF unconverged (10 atoms, 9×9×9 k-mesh, spin-polarised): 74 s on 16 vCPUs (Intel Xeon).", "r²SCAN finite-difference Γ-point phonons with their ground state (10 atoms, 9×9×9 k-mesh, spin-polarised): 4.3 min on 16 vCPUs (Intel Xeon).", "Together these used 89 vCPU-minutes."]}}